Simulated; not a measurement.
{"formula": "PbO", "space_group": "P4/nmm", "property": "phonon spectrum", "method": {"name": "harmonic phonons by finite displacements in r²SCAN+rVV10", "program": "The DFT code for the forces and phonopy 4.13 for the interpolation, with our own scripts for the force constants and sums", "known_error": "In our tests of r²SCAN on insulators without moments, the highest optical frequency at Γ, without any longitudinal shift, was typically 1.3% from the measured one (91 crystals) and the entropy at 298 K 1.2% (62), with nine in ten within about 6 and 4%, but one soft polar mode was 30% too low."}, "notes": ["The force constants are from frozen waves at 15 distinct wavevectors, on a superlattice that is at least 18 Å across.", "The LO–TO splitting is from Born charges and ε∞ found by perturbation theory with r²SCAN.", "The optical frequencies at Γ are without the shift of the longitudinal modes.", "The sums over the modes are given whether or not the crystal survives to each temperature, and leave out anharmonicity and thermal expansion.", "An instability between the calculated wavevectors could be missed, as could a weak one to a uniform strain.", "The Debye temperature is that of a Debye spectrum with the same mean frequency, and can lie far from the usual one, which rests on the sound waves.", "The vibrations are calculated without spin–orbit coupling, which can shift them with such heavy atoms.", "The remaining notes are on the crystal's structure and ground state.", "The gap in r²SCAN+rVV10 is typically 20 to 30% too narrow, by our tests."], "caution": "Some of these results are doubtful; see the notes after them.", "values": {"has_imaginary_modes": false, "highest_frequency_cm-1": 496, "optical_frequencies_at_gamma_cm-1": [86, 86, 152, 254, 254, 351, 401, 421, 421], "highest_longitudinal_frequency_at_gamma_cm-1": 491, "frequencies_at_zone_boundary_cm-1": {"Z": [33, 33, 35, 81, 81, 147, 263, 263, 346, 412, 412, 492], "R": [49, 49, 69, 69, 141, 141, 327, 327, 368, 368, 420, 420], "M": [49, 49, 111, 111, 145, 145, 218, 218, 219, 219, 496, 496], "X": [61, 61, 70, 70, 133, 133, 340, 340, 365, 365, 424, 424], "A": [65, 65, 115, 115, 141, 141, 219, 219, 246, 246, 483, 483]}, "dispersion_cm-1": {"(ζ, 0, 0)": {"ζ = 0": [0, 0, 0, 86, 86, 152, 254, 351, 401, 421, 421, 449], "ζ = 1/8*": [14, 26, 30, 85, 93, 151, 266, 347, 392, 418, 424, 445], "ζ = 1/4": [32, 46, 52, 82, 108, 147, 297, 338, 377, 408, 418, 440], "ζ = 3/8*": [50, 60, 63, 77, 123, 140, 331, 334, 358, 390, 413, 437], "ζ = 1/2": [61, 61, 70, 70, 133, 133, 340, 340, 365, 365, 424, 424]}, "(ζ, ζ, 0)": {"ζ = 0": [0, 0, 0, 86, 86, 152, 254, 351, 401, 421, 421, 449], "ζ = 1/8*": [3, 20, 55, 86, 97, 150, 250, 341, 385, 403, 434, 456], "ζ = 1/4": [8, 37, 89, 93, 119, 145, 212, 317, 343, 353, 451, 477], "ζ = 3/8*": [31, 46, 98, 109, 137, 143, 191, 271, 272, 273, 481, 492], "ζ = 1/2": [49, 49, 111, 111, 145, 145, 218, 218, 219, 219, 496, 496]}, "(0, 0, ζ)": {"ζ = 0": [0, 0, 0, 86, 86, 152, 254, 254, 351, 421, 421, 491], "ζ = 1/8*": [13, 13, 16, 85, 85, 151, 255, 255, 349, 421, 421, 490], "ζ = 1/4*": [24, 24, 28, 83, 83, 149, 258, 258, 346, 418, 418, 489], "ζ = 3/8*": [31, 31, 33, 81, 81, 148, 261, 261, 346, 414, 414, 490], "ζ = 1/2": [33, 33, 35, 81, 81, 147, 263, 263, 346, 412, 412, 492]}}, "density_of_states": {"bin_width_cm-1": 25, "percent_of_modes": [2, 12, 7, 11, 6, 13, 0, 0, 2, 3, 4, 4, 6, 8, 4, 3, 4, 3, 5, 5]}, "mean_frequency_cm-1": 222, "mean_frequency_by_element_cm-1": {"Pb": 95, "O": 350}, "debye_temperature_of_the_mean_frequency_K": 426, "widest_gap_cm-1": 38, "branch_groups": [{"branches": 6, "range_cm-1": [0, 152], "kinetic_energy_percent": {"Pb": 97}}, {"branches": 6, "range_cm-1": [190, 496], "kinetic_energy_percent": {"O": 97}}], "zero_point_energy_meV_per_atom": 41.3, "vibrational_free_energy_meV_per_atom": {"50 K": 40, "100 K": 35, "200 K": 15, "298 K": -14, "600 K": -145, "1000 K": -376}, "vibrational_entropy_J_per_K_mol_atoms": {"50 K": 6.0, "100 K": 13.2, "200 K": 24.5, "298 K": 32.8, "600 K": 49.1, "1000 K": 61.5}, "isochoric_heat_capacity_J_per_K_mol_atoms": {"50 K": 7.9, "100 K": 13.1, "200 K": 19.4, "298 K": 22.0, "600 K": 24.1, "1000 K": 24.6}, "isochoric_specific_heat_at_298_K_J_per_g_K": 0.197, "mean_on_site_force_constant_N_per_m": {"Pb": 155, "O": 124}, "rms_displacement_along_one_axis_at_298_K_Å": null, "rms_displacement_along_one_axis_at_0_K_Å": null, "rms_displacement_by_axis_at_298_K_Å": null}, "measured": ["The measured heat capacity is 22.9 J/(K·mol of atoms), at 298.15 K (quoted by the CRC Handbook of Chemistry and Physics, 2000).", "The measured standard entropy is 33.25 J/(K·mol of atoms), at 298.15 K (quoted by the CRC Handbook of Chemistry and Physics, 2000).", "A measured heat capacity is at constant pressure, and so tends to lie above one at constant volume. It also includes any share of the spins and of the conduction electrons.", "A measured entropy includes any share of the spins and of the conduction electrons, and what expansion adds, which a value at a fixed volume leaves out.", "Measured: heat capacity 10.94 cal/(mol K) (red, 298 K).", "Measured: heat capacity 45.85 J/(mol K) (red, 298 K).", "Measured: heat capacity 10.94 cal/(mol K), or 22.89 J/(K·mol of atoms) (red, 298 K).", "Measured: standard entropy 65.3 J/(mol K) (litharge, tetragonal, B10 type, 298 K).", "Measured: standard entropy 66.5 J/(mol K) (litharge (red), 298.15 K).", "Measured: standard entropy 15.9 cal/(mol K) (red, 298 K)."], "structure": {"origin_choice": 2, "cell": {"a": 3.978, "c": 5.012}, "sites": [["Pb", "2c", 0.25, 0.25, 0.2363], ["O", "2a", 0.75, 0.25, 0]], "relaxed_in": "r²SCAN+rVV10", "starting_structure": "a measured one from the Crystallography Open Database"}, "ground_state": {"method": "r²SCAN+rVV10", "program": "dft", "energy_above_hull_meV_per_atom": 0, "magnetic_order": "none"}, "notes_on_the_results": {"notes": ["No mode is imaginary at the wavevectors that were calculated. Between them the interpolation dips to 4i cm⁻¹ in a few modes, which is probably its own error.", "The zone's boundary is listed only where a wave doubles the cell. The softest mode there has 94% of its kinetic energy on Pb, and moves the atoms mostly perpendicular to c.", "The displacements are unsettled and may be far off, and the sums at 50 to 200 K are less sure than the rest, since they rest on the longest waves, which the interpolation makes too soft.", "The dispersion's lines are in the reciprocal axes of the conventional cell, and run from Γ up to the wave that doubles the primitive cell. A point with * is interpolated, which is least sure for the lowest branches, and can make a real mode imaginary. At ζ = 0 the longitudinal modes have their shift for that direction. Here the interpolation may well make the lowest modes too soft."]}, "run_times": {"this_property": ["r²SCAN+rVV10 single point, 13 runs: from 8 s (4 atoms, 256 k-points) to 98 s (8 atoms, 128 k-points) on 4 vCPUs (AMD EPYC), summing to 14 min.", "r²SCAN+rVV10 single point, 26 runs: from 34 s (16 atoms, 64 k-points) to 4.0 min (32 atoms, 32 k-points) on 16 vCPUs, summing to 39 min.", "r²SCAN DFPT permittivity and Born charges with their ground state (4 atoms, 192 k-points, 384-point k-mesh for the field's response in a reduced basis): 35 s on 4 vCPUs (AMD EPYC).", "phonopy, phonon spectrum and thermal properties from given force constants (4 atoms): 2 s on 4 vCPUs (AMD EPYC).", "phonopy, phonon density of states from given force constants (4 atoms): 2 s on 4 vCPUs (AMD EPYC).", "phonopy, phonon dispersion from given force constants (4 atoms): 2 s on 4 vCPUs (AMD EPYC).", "Together these used 11 vCPU-hours."]}}